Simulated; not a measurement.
{"formula": "CuAlSe2", "space_group": "I-42d", "property": "relaxed structure and ground state", "method": {"name": "BLYP", "program": "dft", "in_general": "The crystal is relaxed with density functional theory in a plane-wave PAW code, using BLYP, a GGA functional, with spin. DFT starts from a learned potential's guess (PET-MAD or PET-OMat) where that lies near the starting structure, and from the starting structure too where the guess goes far. A few collinear magnetic orders are tried wherever a moment survives, and the relaxation keeps the starting symmetry unless such an order lowers it. All this is at 0 K, for perfectly ordered crystals, without zero-point energy, spin–orbit coupling, a Hubbard U or long-range dispersion forces."}, "values": {"volume_Å3_per_atom": 23.46, "density_g_per_cm3": 4.4, "formation_energy_eV_per_atom": -0.756, "band_gap_eV": 0.67, "least_direct_gap_eV": 0.67, "magnetic_order": "none"}, "structure": {"cell": {"a": 5.759, "c": 11.316}, "sites": [["Cu", "4a", 0, 0, 0], ["Al", "4b", 0, 0, 0.5], ["Se", "8d", 0.2568, 0.25, 0.125]], "relaxed_in": "BLYP", "starting_structure": "a measured one from the Crystallography Open Database", "before_relaxation": {"space_group": "I-42d", "cell": {"a": 5.617, "c": 10.922}, "sites": [["Cu", "4a", 0, 0, 0], ["Al", "4b", 0, 0, 0.5], ["Se", "8d", 0.26, 0.25, 0.125]]}}, "measured": ["Measured at an unlisted temperature: a = 5.617 Å and c = 10.922 Å (Hahn et al., Zeitschrift für anorganische und allgemeine Chemie 271, 153, 1953; COD 1542202). The relaxed volume is 8.9% larger. In the measured cell, the relaxed fractional coordinates put every atom within 0.02 Å of its measured place."], "notes_on_the_results": {"notes": ["Relaxed CuAlSe₂: space group I-42d, 8 atoms in the primitive cell, 23.46 Å³ per atom, 4.40 g/cm³", "Neighbours: Cu has 4 Se at 2.50 Å [CuSe₄ tetrahedron]. Al has 4 Se at 2.46 Å [AlSe₄ tetrahedron]. Se has 2 Al at 2.46 Å and 2 Cu at 2.50 Å.", "Formation energy: −0.756 eV per atom, from fcc Cu (space group Fm-3m), fcc Al (space group Fm-3m) and trigonal Se (space group P3_121).", "Magnetism: no moments survive from a start with parallel spins.", "Band gap (BLYP): 0.67 eV, direct, at Γ."]}, "run_times": {"this_calculation": ["BLYP single point, 3 runs (8 atoms): from 8 s (75 k-points, spin-polarised) to 20 s (256 k-points) on 4 vCPUs, summing to 36 s.", "BLYP relaxation, 2 runs (8 atoms): 8 s (5×5×5 k-mesh, 3 steps) and 10 s (75 k-points, 6 steps) on 4 vCPUs (AMD EPYC).", "BLYP single point with band energies, 2 runs (8 atoms, 147 k-points): 18 s (bands at 3 k-points) and 42 s (bands at 70 k-points) on 4 vCPUs (Intel Xeon).", "Together these used 7.6 vCPU-minutes."]}}